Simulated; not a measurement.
{"formula": "Fe2B", "space_group": "I4/mcm", "property": "dilute substitutional solute", "of": {"solute": "O", "on_the_site_of": "B"}, "method": {"name": "r²SCAN supercell, relaxed in a fixed cell and corrected for its strain", "program": "dft", "known_error": "In pure non-magnetic metals, plain r²SCAN missed 22 measured heats of solution by 0.13 eV on average and up to 0.5, 32 changes of volume by 0.6 Å³ and up to 3.8, with transition metals' the worst, and 18 bindings with a vacancy by 0.07 eV and up to 0.2, and all three heats at saturation were 0.3 to 0.7 eV too high; no compound was checked; no magnet was checked in this functional."}, "notes": ["One atom of O took the place of one of B in a ferromagnetic supercell of 96 atoms that repeats every 10.2 Å, and the atoms were relaxed in the fixed cell.", "No site between the atoms was calculated. Each relaxation kept its starting symmetry, so a lower form with less would have been missed. Zero-point motion and the entropy of vibrations are left out.", "The remaining notes are on the crystal's structure and ground state.", "r²SCAN can give a metal moments that are too large, or that the real one lacks, and can choose the wrong order."], "caution": "The crystal's structure or ground state is in some doubt; see the notes after the results.", "values": {"replaces": "B", "heat_of_solution_from_its_element_eV": 0.11, "chemical_potential_of_the_replaced_atom_for_that_heat_from_its_element_eV": -0.73, "heat_of_solution_at_saturation_eV": 3.86, "change_of_volume_Å3_per_solute_atom": 3.5, "solute_moment_μB": 0.3}, "structure": {"cell": {"a": 5.09, "c": 4.238}, "sites": [["Fe", "8h", 0.1675, 0.6675, 0], ["B", "4a", 0, 0, 0.25]], "relaxed_in": "r²SCAN", "starting_structure": "a measured one from the Crystallography Open Database"}, "ground_state": {"method": "r²SCAN", "program": "dft", "energy_above_hull_meV_per_atom": 0, "magnetic_order": "ferromagnetic"}, "notes_on_the_results": {"notes": ["Its heat of solution on B is 0.11 eV, counted from O₂ molecules. That is for the growth of the host that favours the solute most, with a chemical potential, counted from the element at 0 K, of −0.73 eV for B, in equilibrium with elemental Fe. At saturation the heat on B is 3.86 eV, with chemical potentials, counted from the elements at 0 K, of −3.75 eV for O and −0.73 eV for B, in equilibrium with elemental Fe and solid B₂O₃ from the Materials Project. The higher that is, the less dissolves there. The other elements' sites weren't calculated, and may be cheaper.", "Relaxing moves the nearest atoms: 2 B by 0.30 Å outwards on average; 8 Fe by 0.01 Å outwards on average. By the cell's stress and the host's bulk modulus, each atom of O would swell the crystal by 3.5 Å³, or 39% of a mean atom's volume. The O has a moment of 0.27 μB, along the host's. It changes the crystal's net moment by +1.40 μB.", "The remaining notes are on the crystal's structure and ground state.", "Learned potentials relaxed some other structures of this formula and put them higher, and DFT didn't calculate them, so one may still be lower."]}, "run_times": {"this_property": ["Choice of a supercell: 2 s on 16 vCPUs (Intel Xeon).", "r²SCAN single point, 4 runs (spin-polarised): from 48 s (6 atoms, 3,200 k-points) to 8.0 min (96 atoms, 200 k-points) on 16 vCPUs, summing to 11 min.", "r²SCAN relaxation in a fixed cell, 2 runs (96 atoms, 16 k-points, spin-polarised): 1.7 min (5 steps) and 1.8 min (6 steps) on 16 vCPUs.", "Together these used 3.8 vCPU-hours.", "Its runs, timed or not, include those on the perfect crystal, but not any shared ones behind its elements' energies and its competing phases."]}}